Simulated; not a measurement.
{"formula": "CdGaAlTeS3", "space_group": "P1", "property": "Bader charges", "method": {"name": "r²SCAN+rVV10, with Bader's analysis of the density", "program": "our DFT code", "known_error": "In our tests on over 100 crystals, our DFT code's and VASP's mean charges of an element differed by 0.01 e in the median, and by about 0.3 e at most, in perchlorates, where our DFT code's match a calculation with all the electrons."}, "notes": ["A Bader charge is not an oxidation state: in a salt it's usually smaller, and in an alloy it also counts how the atoms share the space.", "Our own script averages the atoms' charges, and gives any maximum of the density on a bond between two like atoms of a non-metal or metalloid to those atoms.", "The values leave out spin–orbit coupling.", "The remaining notes are on the crystal's structure and ground state.", "The gap in r²SCAN+rVV10 is typically 20 to 30% too narrow, by our tests."], "values": {"mean_charges_e": {"Cd": 0.86, "Ga": 1.17, "Al": 2.27, "Te": -0.78, "S": -1.17}, "mean_basin_volumes_Å3": {"Cd": 20.9, "Ga": 13.7, "Al": 5.9, "Te": 40.6, "S": 31.0}}, "structure": {"cell": {"a": 5.653, "b": 5.834, "c": 6.497, "alpha": 113.59, "beta": 114.11, "gamma": 92.06}, "sites": [["Cd", "1a", 0, 0, 0], ["Ga", "1a", 0.2191, 0.7343, 0.4798], ["Al", "1a", 0.4758, 0.5206, -0.0008], ["Te", "1a", 0.5917, 0.1455, 0.695], ["S", "1a", 0.1258, 0.6125, 0.7376], ["S", "1a", 0.3705, 0.4158, 0.2554], ["S", "1a", 0.8503, 0.8448, 0.2524]], "relaxed_in": "r²SCAN+rVV10", "starting_structure": "a calculated one from the Open Quantum Materials Database"}, "ground_state": {"method": "r²SCAN+rVV10", "program": "our DFT code", "energy_above_hull_meV_per_atom": 51, "magnetic_order": "none"}, "run_times": {"this_property": ["Our DFT code, r²SCAN+rVV10 single point with Bader charges (7 atoms, 280 k-points): 8 s on 16 vCPUs (AMD EPYC)."]}}